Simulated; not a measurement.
{"formula": "Yb2CdS4", "space_group": "Fd-3m", "property": "the f ion's valence, multiplet and levels, and the gap that they leave", "method": {"name": "the Hubbard-I limit, starting from the crystal as relaxed in r²SCAN", "program": "Elk 10.2.4; Quantum ESPRESSO 7.5 for the free ion's tabulated level and orbital", "run_in": "PBEsol", "as_run": ["Hubbard-I limit, from all-electron PBEsol without spin in Elk, with Yb's 4f electrons held in its core. The model omits their mixing with the bands, and their crystal field. The count is changed on every Yb at once, so a dilute one's levels may differ."], "by_quantity": ["effective moment of the f ion: the free ion's multiplets, at 300 K", "position of the lowest empty 4f level, valence of the f ion: Hubbard-I limit"], "in_general": "All-electron PBEsol holds the f electrons in the core. Half an electron more or fewer gives the energy to gain or lose one. The free ion's multiplets are added, scaled to the lanthanides' measured spectra and ionisation energies (NIST). Mixing, crystal field and relaxation are left out. The loss energy is within 0.4 eV of EuO's and Ce₂O₃'s measured gaps, the gain energy 1 eV under Eu₂O₃'s (arXiv:1203.6771, cond-mat/0503667). Elk gives the crystal's levels, Quantum ESPRESSO the free ion's level and orbital, and TRIQS its multiplets. Our own scripts integrate the orbital's repulsion, add these up and choose the valence.", "caveats": ["PBEsol puts the filled bands too high.", "The ground state's runs didn't search the filling of the open d or f shell, so a state of lower energy, perhaps with a gap, may have been missed.", "The f level, and any gap that it sets, moves by about 0.3 eV with the size of the sphere in which the f electrons are held."]}, "notes": ["Hubbard-I limit, from all-electron PBEsol without spin in Elk, with Yb's 4f electrons held in its core. The model omits their mixing with the bands, and their crystal field. The count is changed on every Yb at once, so a dilute one's levels may differ."], "structure": {"origin_choice": 2, "cell": {"a": 11.12}, "sites": [["Yb", "16c", 0, 0, 0], ["Cd", "8b", 0.375, 0.375, 0.375], ["S", "32e", 0.2424, 0.2424, 0.2424]], "relaxed_in": "r²SCAN", "starting_structure": "a calculated one from the Materials Project"}, "values": {"f_ion's_valence_in_the_Hubbard-I_limit": 3, "energy_to_lift_an_f_electron_into_the_empty_bands_in_the_Hubbard-I_limit_in_eV": 6.9, "energy_to_bring_an_electron_from_the_filled_bands_into_the_f_shell_in_the_Hubbard-I_limit_in_eV": 2.2, "gap_in_the_Hubbard-I_limit_where_it_is_zero_or_a_4f_level_sets_it_in_eV": null, "PBEsol_gap_of_the_bands_other_than_f_at_the_valence_in_the_Hubbard-I_limit_in_eV": 1.0, "free_f_ion's_effective_moment_at_300_K_in_μB": 4.5}, "notes_on_the_results": {"notes": ["Yb is trivalent here, with thirteen 4f electrons. For each Yb, it would cost 6.9 eV to lift one into the empty bands and 2.2 eV to bring one in from the filled bands.", "With trivalent Yb, the other bands have a gap of 1.0 eV, which PBEsol usually makes 1 to 2 eV too small. PBEsol puts the filled bands too high. With Eu³⁺ filling the cells of 15 hosts, the cost of gaining an electron came out 0.2 to 2 eV under the peak of its charge-transfer absorption in them (Dorenbos, J. Mater. Chem. C 11, 8129, 2023), and least so beside Ti, V or S. The 4f levels lie outside that gap, though they may lie just inside the true one.", "Before rounding, the two costs add up to 9.1 eV. Of that, 1.0 eV is the bands' gap, and −1.4 eV comes from Hund's rules and spin–orbit coupling. The other 9.4 eV is mostly the screened repulsion U between evenly spread 4f electrons, and partly the Fermi level's shift as the other bands fill or empty.", "The free ion's ground multiplet is ²F7/2, with g = 1.14 and a saturated moment of 4.0 μB, and the next lies 1.3 eV higher. Its effective moment at 300 K is 4.5 μB.", "Leaving the ion in an excited multiplet gives further strong peaks, which cost up to 4.6 eV more in photoemission."]}, "run_times": {"this_calculation": ["Elk, PBEsol all-electron ground state with f electrons in the core, 3 runs (14 atoms): 98 s to 5.0 min each on 16 vCPUs (AMD EPYC), summing to 8.9 min."]}}